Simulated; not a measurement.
{"step": "N–H → bare N + H on a nearby anion", "site": "a dangling bond on N, backed by two Ga and one Al", "place": "0.8 Å into the Al₀.₂₅Ga₀.₇₅N from interface 2, the N face, (000-1), of Al₀.₂₅Ga₀.₇₅N under SiO₂", "stack": "SiO₂ on the polar faces of Al₀.₂₅Ga₀.₇₅N", "series": ["the step X–H → bare X + H on a nearby anion (X is the site's own atom), at the dangling bonds in a stack of SiO₂ on the polar faces of Al₀.₂₅Ga₀.₇₅N"], "model": "The clean cell has 266 atoms and is 11.5 × 11.5 Å in the plane. It repeats 12 Å of Al₀.₂₅Ga₀.₇₅N and 13 Å of amorphous SiO₂, with no vacuum. In the plane the Al₀.₂₅Ga₀.₇₅N has r²SCAN's lattice constant of GaN (a = 3.184 Å). About a quarter of each plane's cations are Al, at random, but its band edges are an ordered alloy's. The film is one small, fully bonded network of about 2.3 g/cm³, which stands in for the glass. Interface 1 has nine Ga–O and three Al–O bonds to the film. Interface 2 has seven N–Si and four N–Ga bonds to the film, with four Ga atoms in the film beside it. Both faces' bonding was chosen by counting electrons, to fill every bond and to offset the crystal's polarisation. The cell has one threefold Al atom and three threefold O atoms. The cell began with the bonds of a model of SiO₂ on the polar faces of GaN. That is one of 48 networks that were annealed by switching bonds under a model of springs, with six H atoms on chosen sorts of site. The learned potential PET-MAD relaxed the lowest, and r²SCAN chose among eight for a low energy, a clean gap, a small field in the channel and a usual density. The cell was aged until 47 anneals and pushes with PET-MAD proposed nothing that r²SCAN put 0.01 eV lower. r²SCAN then relaxed its atoms and its period. A real interface has many local structures, and this is only one.", "method": "Plane-wave PAW DFT in our DFT code, with waves that fade out about a cutoff of 510 eV and end at 561, the one k-point (¼, ¼, ¼) and 0.01 eV of Gaussian smearing. A model of springs sketched routes for this step, with its possible partners and the sides from which they meet. A learned potential followed those, and proposed 4 routes. The meta-GGA r²SCAN took a single point at each one's top, and relaxed the ends of the lowest 3, with all atoms free in a fixed lattice. It ran a climbing-image nudged elastic band of five inner images on 2 of them, and the one with about the lowest top is given, with a preference for the named bonds and for low ends. The screened hybrid HSE06 then relaxed that route's ends and band again. The values in the double range-separated hybrid HISS are single points on HSE06's structures. The values in the GGA RPBE are single points on r²SCAN's structures. The periodic images of each stage's fitted dipole are removed by this study's own model of layered dielectrics. Every functional's start, top and end were solved with a search for lower electronic states. This is one step at one site of one model, and another mechanism can be lower. The energies have no vibrations, tunnelling or temperature.", "known_errors": "Against 10 measured activation energies of H₂'s reaction with dangling bonds and of the H's loss, with zero-point terms, HSE06 was 0.35 eV off on average (16% of their size). That missed our marks, but beat predicting no change between like cases. The others' mean misses were: HISS 0.36 eV (17%), r²SCAN 0.39 eV (18%). At the Si and Ge of a channel, its barriers counted from H₂ in the gas were on average 0.33 eV too low (21%), and its energies to free an H atom 0.48 eV too high (18%). Some of the measured barriers count from H₂ dissolved in the oxide, which could move that first error by 0.1 eV (6%) either way. Those are all in Si, SiGe, SiC or SiO₂, and no other material's, passivant's or step's energy was checked. In 162 cases drawn at random, a wider search from another seed found a top over 0.1 eV lower in r²SCAN for 11, by up to 1.05 eV (65% of its barrier). In 124 cases, VASP's r²SCAN barrier on the same structures differed by 0.01 eV on average (0.9%).", "conventions": "The reaction energy is the end's less the start's. Each is this route's own local minimum, with the reactants or the products side by side, and their lowest form can lie well under it. Atoms keep their numbers in the clean stack, but for added ones and the site's own H, which follow those, and z runs across the layers. Each near atom is given in one periodic image, so a bond may cross the cell's edge. An IAO charge is an atom's charge in our DFT code's intrinsic atomic orbitals.", "bonds_in_HSE06": {"broken": ["N2–H267"], "formed": ["O162–H267"]}, "barrier_eV": {"HSE06": 1.4, "HISS": 1.56, "r²SCAN": 1.37, "RPBE": 1.24}, "reverse_barrier_eV": {"HSE06": 0.19, "HISS": 0.27, "r²SCAN": 0.16, "RPBE": 0.18}, "reaction_energy_eV": {"HSE06": 1.21, "HISS": 1.29, "r²SCAN": 1.21, "RPBE": 1.07}, "agreement_of_the_functionals": {"spread_of_the_barrier": "0.32 eV, or 23% of HSE06's barrier", "all_give_the_reaction_energy_one_sign": true}, "paths": {"HSE06": {"distance_along_it_angstrom": [0.0, 0.69, 1.33, 1.8, 2.23, 2.71, 3.22], "uncorrected_energy_eV": [0.0, 0.3, 1.4, 1.32, 1.27, 1.23, 1.21], "lengths_angstrom": {"N2–H267": [1.02, 1.04, 1.53, 2.0, 2.38, 2.85, 3.3], "O162–H267": [2.54, 1.92, 1.14, 1.0, 0.98, 0.97, 0.97]}}, "r²SCAN": {"distance_along_it_angstrom": [0.0, 0.42, 0.94, 1.38, 1.88, 2.43, 3.03], "uncorrected_energy_eV": [0.0, 0.09, 0.68, 1.37, 1.29, 1.24, 1.21], "lengths_angstrom": {"N2–H267": [1.03, 1.03, 1.11, 1.56, 2.06, 2.56, 3.14], "O162–H267": [2.53, 2.19, 1.63, 1.14, 1.0, 0.98, 0.97]}}}, "hydrogen's_vibrations_in_r²SCAN": {"moving_atoms_with_all_others_held": ["H267"], "harmonic_modes_per_cm": {"start": [929, 1034, 3258], "top": [305, 1280, 1445], "end": [321, 992, 3587]}, "note": "The top's unstable mode needs atoms that are held here, so it isn't among these, and the top's zero-point term keeps a mode too many.", "zero_point_energy_to_add_eV": {"barrier": {"H": -0.136, "D": -0.096}, "reverse_barrier": {"H": -0.116, "D": -0.082}, "reaction_energy": {"H": -0.02, "D": -0.014}}}, "rates": {"about": "Estimates as (kT/h) exp(−barrier/kT), with any zero-point term above, and with no entropy or tunnelling. They are for atoms that already lie as at that end, so the supply of a reactant isn't in them. A barrier under 0.15 eV has none, nor has a path with no top between its ends, or an end that is held or that lies over a dip. The isotope ratio is from the harmonic partition functions of the modes above. An error of 0.1 eV is a factor of 18 at 125 °C, and of 6 at 400 °C.", "forward at 125 °C": {"log10_per_second": {"HSE06": -3.1, "HISS": -5.1, "r²SCAN": -2.7, "RPBE": -1.1}, "spread_in_decades": 4.0, "rate_over_that_with_D_for_every_moving_H": 2.8}, "forward at 400 °C": {"log10_per_second": {"HSE06": 3.7, "HISS": 2.5, "r²SCAN": 3.9, "RPBE": 4.9}, "spread_in_decades": 2.4, "rate_over_that_with_D_for_every_moving_H": 1.7}, "reverse at 125 °C": {"log10_per_second": {"HISS": 11.0}, "rate_over_that_with_D_for_every_moving_H": 2.7}, "reverse at 400 °C": {"log10_per_second": {"HISS": 12.0}, "rate_over_that_with_D_for_every_moving_H": 1.7}}, "electrons_in_HSE06": {"gap of Al₀.₂₅Ga₀.₇₅N, eV": 3.72, "start": {"iao_charges": {"H267": 0.33, "N2": -0.88, "O162": -0.88}}, "top": {"iao_charges": {"H267": 0.37, "N2": -0.95, "O162": -0.77}}, "end": {"iao_charges": {"H267": 0.46, "N2": -0.99, "O162": -0.74}, "localised orbitals over the valence edge of Al₀.₂₅Ga₀.₇₅N": [{"eV": 0.75, "spin": "both", "filling": 1.0, "largest_shares": {"N2": 0.62}}]}}, "ends_in_HSE06": {"start": [{"atom": "H267", "bonds_angstrom": {"N2": 1.024}}, {"atom": "N2", "bonds_angstrom": {"H267": 1.024, "Al16": 1.893, "Ga18": 1.934, "Ga28": 1.946}, "bond_angles_degrees": [106.1, 106.4, 107.9, 111.0, 111.9, 113.1]}, {"atom": "O162", "bonds_angstrom": {"Si209": 1.578, "Ga161": 1.818}, "bond_angles_degrees": [128.0]}], "end": [{"atom": "H267", "bonds_angstrom": {"O162": 0.967}}, {"atom": "N2", "bonds_angstrom": {"Al16": 1.807, "Ga18": 1.841, "Ga28": 1.852}, "bond_angles_degrees": [113.2, 113.4, 114.1]}, {"atom": "O162", "bonds_angstrom": {"H267": 0.967, "Si209": 1.675, "Ga161": 2.007}, "bond_angles_degrees": [114.2, 116.7, 125.8]}]}, "near_atoms_in_HSE06_angstrom": {"start": {"H267": [-0.42, -0.85, 0.36], "O162": [0.41, 1.1, -1.05], "N2": [-0.45, -0.83, 1.39], "Si209": [1.85, 1.47, -0.54], "Ga18": [1.31, -0.25, 1.96], "Ga161": [-1.16, 1.96, -0.71], "Ga28": [-1.81, 0.47, 1.87], "N5": [1.81, 1.49, 1.26], "O163": [-2.36, 0.68, -1.1], "N3": [-1.32, 2.22, 1.24], "O167": [-0.81, -2.74, -0.88], "O170": [3.0, 0.6, -1.17], "Al16": [-0.89, -2.57, 1.99], "Si205": [0.37, -3.66, -0.35], "O246": [2.32, 3.01, -0.84], "O164": [-0.79, 3.7, -1.14], "O244": [1.99, -1.72, -2.91], "N1": [0.4, -3.81, 1.4], "N33": [1.33, -0.23, 3.89], "N9": [-2.59, -3.09, 1.47], "N43": [-1.79, 0.47, 3.82], "Ga47": [-0.45, -0.79, 4.47], "N31": [-0.85, -2.58, 3.85], "O248": [1.03, -0.18, -4.6]}, "top, those over 0.1 Å from the start": {"H267": [0.0, 0.0, 0.0], "O162": [0.33, 0.82, -0.72], "N2": [-0.39, -0.75, 1.28], "Si209": [1.85, 1.39, -0.4], "Ga161": [-1.24, 1.97, -0.66], "O167": [-0.81, -2.84, -1.01], "O170": [2.95, 0.51, -1.09], "Al16": [-0.85, -2.47, 1.9], "O246": [2.25, 2.91, -0.83], "O164": [-0.66, 3.58, -1.2]}, "end, those over 0.1 Å from the start": {"H267": [0.31, 0.25, -1.56], "O162": [0.42, 1.12, -1.16], "Ga161": [-1.31, 2.03, -0.68], "O167": [-0.8, -2.79, -1.0]}}, "other_routes_in_r²SCAN": ["Its top lies 0.00 eV over the given one's."], "run_times": ["r²SCAN relaxation in our DFT code (266 atoms): 43 s on 16 vCPUs (AMD EPYC).", "r²SCAN single point with a search for lower states in our DFT code, 4 runs (266 atoms): 146 to 400 s each on 16 vCPUs (AMD EPYC, AMD EPYC 9755, Intel Xeon).", "sketches of the reaction's routes from a model of springs: 4 s on 2 vCPUs (AMD EPYC).", "searches for saddles and their ends with a learned potential, and not DFT (266 atoms): 15 s on one shared H100.", "r²SCAN single point in our DFT code, 4 runs (266 atoms): 35 to 160 s each on 16 vCPUs (AMD EPYC, Intel Xeon).", "r²SCAN relaxation of a reaction's end in our DFT code, 6 runs (266 atoms): 70 to 281 s each on 16 vCPUs (AMD EPYC, Intel Xeon).", "r²SCAN elastic band in our DFT code, 2 runs (266 atoms): 858 to 1,328 s each on 16 vCPUs (Intel Xeon).", "HSE06 relaxation in our DFT code (266 atoms): 25 s on one H100.", "HSE06 single point with a search for lower states in our DFT code (266 atoms): 35 s on one H200.", "HSE06 relaxation of a reaction's end in our DFT code, 2 runs (266 atoms): 334 to 695 s each on 16 vCPUs (AMD EPYC, Intel Xeon).", "HSE06 elastic band in our DFT code (266 atoms): 2,929 s on 32 vCPUs (Intel Xeon).", "HSE06 single point with a search for lower states in our DFT code, 3 runs (266 atoms): 1,661 to 2,160 s each on 32 vCPUs (AMD EPYC 9755, Intel Xeon).", "HISS single point with a search for lower states in our DFT code, 3 runs (266 atoms): 855 to 1,395 s each on 32 vCPUs (Intel Xeon).", "HISS single point with a search for lower states in our DFT code (266 atoms): 73 s on one H100.", "RPBE single point with a search for lower states in our DFT code, 4 runs (266 atoms): 108 to 452 s each on 16 vCPUs (AMD EPYC, Intel Xeon).", "r²SCAN displacements of hydrogen in our DFT code, 3 runs (266 atoms): 253 to 405 s each on 16 vCPUs (Intel Xeon 6975P-C, Intel Xeon Platinum 8375C)."]}